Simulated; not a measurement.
{"material": "amorphous Hf₈₂La₁₂Y₆ oxide", "family": "amorphous high-κ oxides", "design": {"base": "Hf", "second": "La", "second_percent": 12, "third": "Y", "third_percent": 6, "fourth": null, "fourth_percent": 0, "nitrogen": 0}, "nominal_atomic_percent": {"Hf": 28.18, "La": 4.12, "O": 65.64, "Y": 2.06}, "method": "One cell of this glass, which learned potentials quenched from the melt and DFT then relaxed. One cell's values scatter about the glass's. Springs kept the hot anions from pairing. So fast a quench leaves more disorder than a real glass has, and the composition may really crystallise or unmix. VASP then calculated the cells in r²SCAN+rVV10 at one k-point, without spin. A cell counts as relaxed if no force is over 0.15 eV/Å. A learned potential proposes how the ions follow a strain or a field, and directions in which it slides are pinned. That can leave one cell's modulus a fifth too high. The moduli are Voigt's averages, an upper bound. Neighbours are counted within 1.32 times the cation's usual distance to its three nearest anions, and their means are over the cations. The mean bond length averages each kind of bond's median. The formation energy is from the elements' crystals and molecules, whose runs had their own cutoff and k-meshes, with no correction. The electrons' responses are plain r²SCAN's. The spectrum is of independent electrons on a finer mesh, with the empty bands raised by HSE06's shift. Tauc's line is fitted where α is 30,000 to 200,000 per cm, and no gap is given where it ends well below the cells' lowest transitions. The index is at 633 nm, from ε∞ in a finite field, with that spectrum's dispersion.", "check_against_measurements": {"summary": "Against measurements on dense films and bulk glasses of oxides and oxynitrides, this method's mean error, and its root-mean-square error in a change, were: density 1% low and 5% (45 cases); Young's modulus 18% low and 21% (29 cases); index 1% high and 3% (34 cases); dielectric constant κ 3% low and 37% (76 cases); Tauc gap 13% low and 23% (31 cases, and 1 with no value). Over amorphous materials of all sorts, they were 1% high and 2% for 50 bond lengths, and 1% high and 13% for 53 coordination numbers. No formation energy or thermal conductivity was compared.", "properties": {"density": {"bar": "met", "least_change_taken_as_resolved": "12%"}, "Young's modulus": {"bar": "missed, with an error in a change of 21% (23% among films), against a bar of 11% and 64% for predicting no change", "least_change_taken_as_resolved": "26%"}, "refractive index": {"bar": "missed, with an error in a change of 4.1% among films, against a bar of 3.5% and 19% for predicting no change", "least_change_taken_as_resolved": "7%"}, "dielectric constant κ": {"bar": "missed, with an error in a change of 37% (45% among films), against a bar of 15% and 90% for predicting no change", "least_change_taken_as_resolved": "57%"}, "Tauc gap": {"bar": "missed, with an error in a change of 23%, against a bar of 9% and 39% for predicting no change", "least_change_taken_as_resolved": "26%"}, "mean bond length": {"bar": "missed, with an error in a change of 2.7% among films, against a bar of 2% and 22% for predicting no change", "least_change_taken_as_resolved": "4%"}, "mean coordination number": {"bar": "missed, with an error in a change of 13% (15% among films), against a bar of 10% and 69% for predicting no change", "least_change_taken_as_resolved": "17%"}}}, "atoms_in_the_cell": {"Hf": 28, "La": 4, "O": 65, "Y": 2}, "density_g_per_cm3": 8.889, "youngs_modulus_gpa": 149.262, "mean_coordination": 6.676, "mean_bond_length_angstrom": 2.182, "formation_energy_ev_per_atom": -3.768, "static_dielectric_constant": 20.824, "refractive_index": 2.087, "tauc_gap_ev": 5.463, "bulk_modulus_gpa": 137.514, "shear_modulus_gpa": 56.578, "electronic_dielectric_constant": 4.232, "hse06_gap_between_levels_at_gamma_ev": 5.436, "failures": [], "structure_from_the_learned_potential": {"cubic_cell_side_angstrom": 10.833, "positions_angstrom": {"Hf": [[0.861, 6.061, 3.704], [4.23, 5.414, 10.774], [10.599, 1.021, 4.265], [5.474, 8.996, 3.336], [2.519, 8.114, 8.548], [9.021, 1.427, 7.087], [4.457, 3.481, 8.169], [7.028, 6.374, 4.724], [10.561, 2.224, 9.761], [4.107, 6.511, 6.245], [3.167, 3.023, 4.765], [9.178, 4.366, 6.037], [5.184, 8.673, 0.031], [4.241, 10.558, 6.265], [7.43, 3.284, 9.688], [2.103, 7.954, 0.882], [7.285, 6.492, 1.052], [1.396, 4.608, 8.114], [10.232, 5.937, 10.626], [7.081, 9.307, 6.275], [1.592, 1.428, 7.098], [10.015, 7.328, 6.932], [2.948, 10.68, 2.785], [1.512, 3.278, 1.767], [2.323, 0.211, 10.244], [1.669, 8.819, 5.333], [5.365, 0.587, 9.291], [4.191, 5.242, 2.996]], "La": [[7.911, 0.453, 1.2], [8.922, 3.83, 2.543], [9.512, 8.692, 2.816], [9.899, 9.415, 9.491]], "O": [[7.583, 0.537, 6.176], [6.512, 1.8, 10.7], [1.05, 10.232, 3.868], [3.529, 8.509, 6.82], [2.646, 3.396, 6.958], [9.118, 7.347, 0.743], [9.69, 10.037, 0.755], [0.782, 7.557, 2.341], [0.876, 8.438, 7.276], [6.507, 10.04, 10.259], [2.373, 6.939, 4.825], [10.573, 0.469, 6.317], [7.181, 2.223, 2.636], [9.016, 2.563, 0.176], [5.588, 4.156, 9.868], [10.799, 2.343, 2.734], [5.769, 10.217, 4.944], [2.753, 1.84, 2.854], [3.973, 8.827, 1.7], [9.049, 0.905, 9.017], [5.192, 6.91, 3.78], [1.193, 6.692, 10.412], [2.231, 10.554, 6.317], [9.078, 0.037, 3.425], [10.819, 5.384, 6.877], [1.424, 9.122, 9.929], [7.976, 6.167, 2.941], [10.175, 4.939, 4.313], [8.448, 6.287, 6.162], [2.553, 6.271, 7.665], [7.331, 4.311, 4.939], [6.632, 8.515, 1.685], [4.439, 1.665, 5.592], [3.176, 6.343, 1.636], [0.162, 2.768, 7.734], [3.514, 9.448, 4.324], [9.181, 2.475, 5.196], [8.447, 3.413, 7.814], [4.027, 1.132, 10.79], [1.296, 1.981, 0.188], [5.03, 0.158, 2.559], [2.144, 4.438, 3.454], [5.941, 6.891, 10.439], [0.842, 0.599, 8.914], [3.051, 4.331, 9.409], [3.461, 3.888, 1.202], [0.173, 4.88, 1.629], [5.951, 7.48, 6.227], [3.514, 1.172, 8.143], [5.692, 10.151, 7.592], [3.873, 9.728, 9.537], [3.983, 4.909, 5.056], [9.805, 6.973, 8.908], [0.138, 4.242, 9.703], [8.192, 4.964, 0.005], [3.584, 7.341, 10.154], [6.074, 2.224, 8.244], [10.73, 7.72, 4.892], [4.855, 3.284, 3.52], [7.466, 8.437, 4.356], [5.039, 5.105, 7.344], [1.908, 10.162, 1.202], [1.416, 2.078, 5.149], [8.79, 8.943, 7.233], [5.684, 5.167, 1.579]], "Y": [[6.581, 2.097, 4.691], [5.029, 2.294, 1.567]]}}, "structure_relaxed_by_dft": {"cubic_cell_side_angstrom": 10.815, "positions_angstrom": {"Hf": [[0.861, 6.044, 3.666], [4.216, 5.407, 10.76], [10.57, 1.023, 4.261], [5.448, 8.969, 3.342], [2.501, 8.077, 8.537], [8.995, 1.411, 7.076], [4.446, 3.471, 8.156], [7.036, 6.361, 4.715], [10.532, 2.223, 9.74], [4.112, 6.513, 6.22], [3.161, 3.026, 4.77], [9.185, 4.353, 6.039], [5.178, 8.658, 0.044], [4.227, 10.533, 6.274], [7.412, 3.289, 9.668], [2.101, 7.955, 0.871], [7.278, 6.496, 1.036], [1.401, 4.596, 8.099], [10.226, 5.923, 10.61], [7.068, 9.287, 6.273], [1.576, 1.406, 7.074], [9.997, 7.316, 6.909], [2.927, 10.661, 2.799], [1.51, 3.265, 1.771], [2.317, 0.227, 10.212], [1.662, 8.791, 5.313], [5.369, 0.578, 9.279], [4.166, 5.245, 3.003]], "La": [[7.924, 0.479, 1.184], [8.893, 3.836, 2.56], [9.491, 8.675, 2.813], [9.863, 9.369, 9.485]], "O": [[7.562, 0.532, 6.15], [6.494, 1.806, 10.668], [1.037, 10.209, 3.858], [3.525, 8.496, 6.823], [2.637, 3.373, 6.952], [9.107, 7.359, 0.71], [9.704, 10.03, 0.767], [0.777, 7.559, 2.313], [0.877, 8.416, 7.254], [6.51, 10.026, 10.267], [2.382, 6.918, 4.784], [10.55, 0.457, 6.301], [7.156, 2.231, 2.626], [9.001, 2.563, 0.182], [5.576, 4.16, 9.846], [10.77, 2.347, 2.727], [5.742, 10.181, 4.949], [2.748, 1.838, 2.834], [3.963, 8.797, 1.72], [9.021, 0.888, 9.009], [5.17, 6.895, 3.83], [1.205, 6.686, 10.339], [2.217, 10.524, 6.287], [9.043, 0.038, 3.432], [10.811, 5.383, 6.871], [1.421, 9.116, 9.903], [7.991, 6.179, 2.93], [10.183, 4.91, 4.32], [8.437, 6.261, 6.158], [2.557, 6.249, 7.634], [7.353, 4.297, 4.901], [6.609, 8.485, 1.687], [4.433, 1.662, 5.589], [3.147, 6.335, 1.635], [0.153, 2.767, 7.708], [3.504, 9.421, 4.325], [9.181, 2.46, 5.197], [8.446, 3.402, 7.822], [4.011, 1.179, 10.737], [1.281, 1.977, 0.187], [5.007, 0.155, 2.566], [2.139, 4.416, 3.457], [5.939, 6.883, 10.403], [0.834, 0.605, 8.889], [3.038, 4.336, 9.394], [3.451, 3.894, 1.206], [0.196, 4.899, 1.636], [5.964, 7.467, 6.242], [3.51, 1.142, 8.108], [5.69, 10.127, 7.596], [3.876, 9.724, 9.553], [3.969, 4.89, 5.063], [9.801, 6.952, 8.885], [0.129, 4.233, 9.683], [8.193, 4.958, 0.016], [3.585, 7.335, 10.149], [6.069, 2.222, 8.213], [10.709, 7.686, 4.868], [4.831, 3.291, 3.511], [7.455, 8.417, 4.361], [5.028, 5.089, 7.322], [1.934, 10.152, 1.189], [1.411, 2.065, 5.127], [8.78, 8.93, 7.231], [5.67, 5.197, 1.585]], "Y": [[6.549, 2.092, 4.683], [5.01, 2.281, 1.566]]}}, "run_times": ["melt and quench on the learned potential PET-MAD-S 1.6 (with VASP's single points, to correct its pressure), 6 runs (99 atoms): 5,638 to 8,341 s each on 4 vCPUs (AMD EPYC).", "r²SCAN+rVV10 relaxation in VASP, 6 runs (99 atoms): 360 to 2,851 s each on 16 vCPUs (AMD EPYC, Intel Xeon).", "r²SCAN response to a field in VASP, 4 runs (99 atoms): 1,597 to 3,383 s each on 16 vCPUs (AMD EPYC, Intel Xeon).", "r²SCAN+rVV10 force constants in VASP, 4 runs (99 atoms): 733 to 2,296 s each on 16 vCPUs (AMD EPYC, Intel Xeon).", "r²SCAN+rVV10 elastic constants in VASP, 6 runs (99 atoms): 1,496 to 3,519 s each on 16 vCPUs (AMD EPYC, Intel Xeon).", "HSE06 levels in VASP, 4 runs (99 atoms): 277 to 337 s each on 16 vCPUs (AMD EPYC, Intel Xeon).", "r²SCAN optical spectrum in VASP, 4 runs (99 atoms): 830 to 1,580 s each on 16 vCPUs (AMD EPYC)."]}